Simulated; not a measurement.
{"formula": "PbSe", "space_group": "Fm-3m", "property": "band gap", "method": {"name": "HSE06, without phonons or spin–orbit coupling, but for the values that name the coupling", "program": "dft", "known_error": "In our tests on 56 compounds of Tl, Pb or Bi, HSE06 without spin–orbit coupling missed the measured gap by 0.5 eV on average, and was usually too wide."}, "notes": ["The change that spin–orbit coupling makes to the gap is from HSE06 made self-consistent with it.", "The gap with the coupling is the one to compare with measurement.", "In our tests on 16 gaps under 4 eV, HSE06 with the coupling was 0.2 eV narrower than measured on average, and it can be 1 eV narrower in an ionic crystal."], "caution": "Some of these results are doubtful; see the notes after them.", "values": {"band_gap_eV": 0.72, "gap_type": "direct", "valence_top_at": "L", "conduction_bottom_at": "L", "least_direct_gap_eV": 0.72, "band_gap_with_spin_orbit_eV": 0.15, "least_direct_gap_with_spin_orbit_eV": 0.15}, "measured": ["The measured band gap is 0.145 eV, at 4.2 K, by magneto-optical Landau-level spectroscopy, on a film, taken here to be of the form with space group Fm-3m (Krizman et al., arXiv:1810.10490, 2018).", "A measured gap includes the effects of vibrations and of spin–orbit coupling, which usually narrow it, and an optical one is lower again by the exciton's binding. Where the gap is indirect, a value that isn't said to be direct or indirect may be the lowest direct gap.", "Measured: band gap 0.27 eV (powder, diffuse reflectance).", "Measured: band gap 0.28 eV (300 K).", "Measured: band gap 0.27 eV (cubic, 300 K).", "Measured: smallest direct gap 0.29 eV (rocksalt, 300 K, direct)."], "structure": {"cell": {"a": 6.139}, "sites": [["Pb", "4a", 0, 0, 0], ["Se", "4b", 0.5, 0.5, 0.5]], "relaxed_in": "r²SCAN+rVV10", "starting_structure": "a calculated one from the Materials Project"}, "ground_state": {"method": "r²SCAN+rVV10", "program": "dft", "energy_above_hull_meV_per_atom": 0, "band_gap_eV": 0.56, "band_gap_with_spin_orbit_eV": 0.0, "magnetic_order": "none"}, "notes_on_the_results": {"notes": ["In so narrow a gap the coupling may have inverted the bands, which this calculation doesn't check.", "The remaining notes are on the crystal's structure and ground state.", "The crystal's relaxation began in space group Pnma with 8 atoms in the primitive cell, and ended within 0.03 Å of the higher symmetry of space group Fm-3m.", "An estimate puts this formula's other structure higher. It rests on a stored DFT result in the DFT code's r²SCAN+rVV10."]}, "run_times": {"this_property": ["HSE06 single point (2 atoms, 6×6×6 k-mesh): 4 s on 16 vCPUs (AMD EPYC).", "HSE06+SOC single point (2 atoms, 6×6×6 k-mesh): 12 s on 16 vCPUs (AMD EPYC).", "HSE06+SOC single point with band energies, 3 runs (2 atoms, 6×6×6 k-mesh, bands at 3 k-points): 33 to 87 s each on 16 vCPUs (AMD EPYC), summing to 2.5 min.", "Together these used 45 vCPU-minutes."]}}